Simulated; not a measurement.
{"formula": "BaIrPdIn2", "space_group": "P4/nmm", "property": "plasma frequency and Fermi velocity", "method": {"name": "r²SCAN", "program": "The DFT code and BoltzTraP2 26.3.1", "known_error": "In our tests on 28 metals, its plasma frequencies missed the measured ones by 13% in the median and were mostly too high, most of all in the magnets Fe and FeSn, at 1.7 and 2.6 times the measured."}, "notes": ["BoltzTraP2 interpolated the bands from 228 irreducible k-points. The sums over the Fermi surface are at 300 K, without spin–orbit coupling. The plasma frequency is Drude's, unscreened. All electrons are taken to have one mean free path λ, which isn't calculated. Correlations that make electrons heavier are left out."], "structure": {"origin_choice": 2, "cell": {"a": 4.76, "c": 10.652}, "sites": [["Ba", "2c", 0.25, 0.25, 0.2428], ["Ir", "2c", 0.25, 0.25, 0.6266], ["Pd", "2a", 0.75, 0.25, 0], ["In", "2b", 0.75, 0.25, 0.5], ["In", "2c", 0.25, 0.25, 0.8784]], "relaxed_in": "r²SCAN", "starting_structure": "a calculated one from the Open Quantum Materials Database"}, "values": {"plasma_frequency_eV": 3.99, "rms_fermi_velocity_1e5_m_per_s": 5.01, "resistivity_times_mean_free_path_1e-16_ohm_m2": 16.4, "lowest_plasma_frequency_eV": 2.95, "highest_plasma_frequency_eV": 4.42, "resistivity_times_mean_free_path_along_best_axis_1e-16_ohm_m2": 13.4, "resistivity_times_mean_free_path_along_worst_axis_1e-16_ohm_m2": 29.5}, "ground_state": {"method": "r²SCAN", "program": "dft", "energy_above_hull_meV_per_atom": 40, "magnetic_order": "none"}, "notes_on_the_results": {"notes": ["The plasma frequency is 4.42 eV in the ab plane and 2.95 along c, with a root mean square of 3.99. On their own k-mesh, these sums have 0.59 states per eV and atom at the Fermi level.", "The resistivity times λ is 13.4 × 10⁻¹⁶ Ω m² in the ab plane and 29.5 along c, with a harmonic mean of 16.4."]}, "run_times": {"this_property": ["r²SCAN single point with band energies (10 atoms, 192 k-points, bands at 40 k-points): 26 s on 4 vCPUs (AMD EPYC).", "r²SCAN single point with band energies, 4 runs (10 atoms, 192 k-points): from 11 s (bands at 228 k-points) to 33 s (bands at 320 k-points) on 16 vCPUs, summing to 81 s.", "BoltzTraP2, band interpolation and Boltzmann transport, 3 runs (10 atoms, 8 bands): from 4 s (105 irreducible k-points) to 5 s (40 irreducible k-points) on 4 vCPUs (Intel Xeon), summing to 13 s.", "Together these used 24 vCPU-minutes."]}}